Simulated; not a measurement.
{"formula": "Nd2Zr2O7", "space_group": "Fd-3m", "property": "the optical frequencies, with the atoms that move in each", "method": {"name": "lattice dynamics at Γ, starting from the crystal as relaxed in vdW-DF-cx", "program": "VASP 6.6.1", "run_in": "vdW-DF-cx", "as_run": ["VASP calculated the vibrations at Γ from displacements in vdW-DF-cx, for the relaxed crystal."], "in_general": "The harmonic frequencies at the zone centre of the primitive cell are calculated in the ground state's own method and magnetic order, for a metal or an insulator. They leave out the longitudinal shift, anharmonicity and the rest of the zone, so they can't show that a crystal is stable. Against 15 or more crystals' measurements, r²SCAN's and HSE06's highest frequency was typically 2 or 3% off, more if soft. Our DFT code gives the force constants, or VASP the forces on displaced atoms, from which our own scripts take them. The scripts impose the crystal's symmetry and the acoustic sum rule, and find the modes.", "caveats": ["Our PAW files hold the 4f electrons of Nd in the core, as those of a trivalent ion, so its 4f moments and levels are left out unless a method treats that shell by name."]}, "notes": ["VASP calculated the vibrations at Γ from displacements in vdW-DF-cx, for the relaxed crystal."], "structure": {"origin_choice": 2, "cell": {"a": 10.667}, "sites": [["Nd", "16c", 0, 0, 0], ["Zr", "16d", 0.5, 0.5, 0.5], ["O", "8a", 0.125, 0.125, 0.125], ["O", "48f", 0.4147, 0.125, 0.125]], "relaxed_in": "vdW-DF-cx", "starting_structure": "a measured one from the Crystallography Open Database"}, "values": {"lowest_optical_vibration_at_Γ_in_cm⁻¹": 50, "highest_vibration_at_Γ_without_the_longitudinal_shift_in_cm⁻¹": 751}, "notes_on_the_results": {"notes": ["Optical vibrations at Γ in cm⁻¹, each with the element that has the largest share of its kinetic energy: 50 (×3, 99% Nd), 87 (×2, 84% Nd), 91 (×3, 51% Zr), 122 (×3, 83% Nd), 128 (×3, 94% Zr), 129 (×2, 63% O), 186 (×3, 45% Zr), 209 (×3, 93% O), 239 (79% Nd), 246 (×3, 100% O), 284 (94% Zr), 284 (×3, 97% O), 308 (×3, 100% O), 328 (×2, 100% O), 330 (×3, 50% Zr), 352 (85% O), 385 (×2, 59% Zr), 390 (×3, 89% O), 406 (×3, 100% O), 483 (100% O), 501 (×3, 92% O), 525 (×3, 100% O), 568 (×3, 100% O), 573 (×3, 98% O), 751 (×3, 100% O). In a polar crystal these are the transverse frequencies.", "Each element's frequency in cm⁻¹, if one of its atoms moved in every primitive cell, all in step, with the other atoms held, as a root mean square over sites and directions: Nd 139, Zr 233 and O 429. The root mean square of all the frequencies at Γ, with the three acoustic ones as zero, is 362 cm⁻¹."]}, "run_times": {"this_calculation": ["VASP, vdW-DF-cx forces in one displaced cell for Γ phonons, 10 runs (22 atoms, 3×3×3 k-mesh): 1.9 to 7.2 min each on 16 vCPUs, summing to 35 min."]}}